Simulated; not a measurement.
{"formula": "TiS", "space_group": "P6_3/mmc", "property": "relaxed structure and formation energy", "method": {"name": "r²SCAN", "program": "dft", "known_error": "On compounds other than oxides and halides in our tests, it missed measured formation enthalpies by 0.06 eV per atom and volumes by 1.6% on average. Its competing phases and elements may have used one too. Put on one zero, their energies agreed within 0.13 meV per atom in nine of ten, but about one magnetic run in fifty ended in another state."}, "notes": ["A learned potential took the relaxation's first steps, and DFT finished it. No distortion of lower symmetry was looked for, except any that an order of spins or orbitals brings, so the crystal may be unstable against one.", "The hull is built from a list of measured and predicted phases of these elements, in the same method. Most of those were relaxed by a learned potential and then loosely by DFT, which in a few left the potential's cell as it was.", "In our tests the cohesive energies of 22 transition metals missed by 0.4 eV per atom on average, and a compound carries its elements' errors in proportion.", "The states at the Fermi level are averaged over about 0.1 eV.", "The formation energy is relative to ω-Ti (lower in r²SCAN than its usual form) and orthorhombic S₈.", "A real form can lie above another if it is made at high pressure or temperature. DFT can also misrank two forms, as r²SCAN puts rutile above anatase, and hcp Co above bcc."], "values": {"formation_energy_eV_per_atom": -1.586, "energy_above_hull_meV_per_atom": 65, "cohesive_energy_eV_per_atom": 5.4, "band_gap_eV": 0.0, "states_at_fermi_level_per_eV_per_atom": 0.71, "unenhanced_sommerfeld_coefficient_mJ_per_K2_per_mol_of_atoms": 1.66, "density_g_per_cm3": 4.48, "volume_Å3_per_atom": 14.82, "magnetic_order": "none", "dimensions_of_bonding": 3, "is_polar": false, "nearest_neighbours_Å": {"Ti–S": 2.48}, "neighbours": {"Ti": "6 S at 2.48 Å and 8 Ti (2 at 3.21 and 6 at 3.27 Å) [TiS₆ octahedron, angles 83 to 97°]", "S": "6 Ti at 2.48 Å"}, "lowest_mixture_of_other_formulas": [{"formula": "Ti3S4", "space_group": "P6_3/m", "share_of_atoms": 0.7, "formation_energy_eV_per_atom": -1.663, "structure_is_by_analogy": true}, {"formula": "Ti2S", "space_group": "Pnnm", "share_of_atoms": 0.3, "formation_energy_eV_per_atom": -1.209, "structure_is_from": "the Materials Project"}], "energy_above_that_mixture_meV_per_atom": -59}, "measured": ["Measured at an unlisted temperature: a = 3.300 Å and c = 6.440 Å (Wyckoff, Crystal Structures, volume 1, 1963; COD 9008918). The relaxed volume is 2.4% smaller.", "The measured enthalpy of formation is −1.398 eV per atom, taken here to be of the form with space group P6_3/mmc (quoted by Tiwari et al., arXiv:2101.04767, 2021).", "A measured enthalpy of formation is usually for about 298 K, and from the elements in their standard states. It includes zero-point motion and the heat that the compound and its elements take up from 0 K, which a calculated formation energy leaves out.", "Measured: density 4.46 g/cm³ (hexagonal, theoretical density).", "Measured: density 4.57 g/cm³ (x-ray).", "Measured: formation enthalpy -269.8 kJ/mol, or -1.398 eV/atom (thermochemical tables of Kubaschewski et al.).", "Measured: formation enthalpy -269.8 kJ/mol (thermochemical tables of Kubaschewski et al.).", "Measured: formation enthalpy -65 kcal/mol (298 K).", "Measured: volume 15.18 Å³/atom (diffraction)."], "structure": {"cell": {"a": 3.266, "c": 6.418}, "sites": [["Ti", "2a", 0, 0, 0], ["S", "2c", "1/3", "2/3", 0.25]], "relaxed_in": "r²SCAN", "before_relaxation": {"source": "a measured one from the Crystallography Open Database", "space_group": "P6_3/mmc", "cell": {"a": 3.3, "c": 6.44}, "sites": [["Ti", "2a", 0, 0, 0], ["S", "2c", "1/3", "2/3", 0.25]]}}, "notes_on_the_results": {"notes": ["Through its 6 S, Ti shares faces with 2 Ti, edges with 6 Ti, and corners with 12 Ti (Ti–S–Ti 135°).", "The crystal lies 65 meV per atom above another structure of this formula, one from the Materials Project in space group P-6m2. That structure has a formation energy of −1.651 eV per atom and 14.8 Å³ per atom, and is listed with 2 atoms in its primitive cell. On its own mesh of k-points, that structure's gap is zero in r²SCAN. The Materials Project or the COD lists a sample in that space group.", "The relaxed crystal is itself among the listed phases, one from the Materials Project, and the Materials Project or the COD lists a sample in its space group.", "No lower state came from starting with parallel or opposed spins. The first, coarse run had moments, which died in the relaxation."]}, "run_times": {"relaxation_and_ground_state": ["r²SCAN single point, 10 runs: from 4 s (4 atoms, 726 k-points, light settings) to 12 s (8 atoms, 432 k-points, spin-polarised, light settings) on 4 vCPUs (AMD EPYC), summing to 62 s.", "r²SCAN relaxation, 2 runs (4 atoms, 726 k-points, spin-polarised, 5 steps): 8 to 12 s each on 4 vCPUs (AMD EPYC).", "r²SCAN relaxation (4 atoms, 4,400 k-points, 4 steps): 4 s on 16 vCPUs (AMD EPYC).", "r²SCAN single point with band energies (4 atoms, 864 k-points, bands at 272 k-points): 4 s on 4 vCPUs (AMD EPYC).", "Together these used 6.8 vCPU-minutes."]}}